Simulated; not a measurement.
{"formula": "Na3Ag3P2", "space_group": "R-3m", "property": "band gap", "method": {"name": "HSE06, without phonons or spin–orbit coupling, but for the values that name the coupling", "program": "dft", "known_error": "In our tests on 80 compounds of Cu or Ag, HSE06 missed the measured gap by 0.35 eV on average, and was usually too narrow."}, "notes": ["HSE06's band edges were sought on its k-mesh, at points where the ground state's bands lie at or near their edges, and where its own levels pointed to a narrower gap. So a place that symmetry doesn't fix is usually taken from those bands, and is only rough.", "Coordinates of k are in the reciprocal axes of the conventional cell."], "structure": {"cell": {"a": 5.594, "c": 19.662}, "sites": [["Na", "3a", 0, 0, 0], ["Na", "6c", 0, 0, 0.4051], ["Ag", "9d", 0.5, 0, 0.5], ["P", "6c", 0, 0, 0.2609]], "relaxed_in": "r²SCAN", "starting_structure": "a calculated one, made by putting other elements into a structure from the Materials Project or the Crystallography Open Database and relaxing it with the learned potential PET-OMat"}, "values": {"band_gap_eV": 0.81, "gap_type": "indirect", "valence_top_at": "zone-boundary point k = (0, 0, 1.5)", "conduction_bottom_at": "Γ", "least_direct_gap_eV": 1.09, "least_direct_gap_at": "near k = (0.01, 0, 0.81)", "band_gap_with_spin_orbit_eV": 0.78}, "ground_state": {"method": "r²SCAN", "program": "dft", "energy_above_hull_meV_per_atom": 31, "band_gap_eV": 0.59, "magnetic_order": "none"}, "notes_on_the_results": {"notes": ["The gap with spin–orbit coupling is HSE06's, less the 0.03 eV that the coupling takes from the gap in r²SCAN on this structure."]}, "run_times": {"this_property": ["HSE06 single point with band energies (8 atoms, 108 k-points, bands at 4 k-points): 33 s on 16 vCPUs (Intel Xeon).", "r²SCAN+SOC single point with band energies (8 atoms, 108 k-points, with a search for the band edges over many further k-points): 11 s on 16 vCPUs (Intel Xeon).", "Together these used 12 vCPU-minutes.", "Of these, the runs added for a study of the band edges with spin–orbit coupling (methods run: r²SCAN+SOC) used 2.9 vCPU-minutes.", "A calculation may also rest on runs that weren't added for it."]}}